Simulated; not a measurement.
{"formula": "InPS4", "space_group": "C222_1", "property": "Bader charges", "method": {"name": "r²SCAN+rVV10, with Bader's analysis of the density", "program": "our DFT code", "known_error": "In our tests on over 100 crystals, our DFT code's and VASP's mean charges of an element differed by 0.01 e in the median, and by about 0.3 e at most, in perchlorates, where our DFT code's match a calculation with all the electrons."}, "notes": ["Sites are numbered by element in the order of the structure's list, and are given only where an element's atoms differ by 0.05 e or more.", "A Bader charge is not an oxidation state: in a salt it's usually smaller, and in an alloy it also counts how the atoms share the space.", "Our own script averages the atoms' charges, and gives any maximum of the density on a bond between two like atoms of a non-metal or metalloid to those atoms.", "The remaining notes are on the crystal's structure and ground state.", "The gap in r²SCAN+rVV10 is typically 20 to 30% too narrow, by our tests."], "caution": "The crystal's structure or ground state is in some doubt; see the notes after the results.", "structure": {"cell": {"a": 8.248, "b": 8.403, "c": 8.214}, "sites": [["In", "4b", 0, 0.1883, 0.25], ["P", "4a", 0.339, 0, 0], ["S", "8c", 0.0215, 0.2983, 0.5264], ["S", "8c", 0.2138, 0.0294, 0.788]], "relaxed_in": "r²SCAN+rVV10", "starting_structure": "a calculated one from the Alexandria database"}, "values": {"mean_charges_e": {"In": 1.37, "P": 1.57, "S": -0.73}, "charges_of_unlike_sites_e": {"S1": -0.69, "S2": -0.78}, "mean_basin_volumes_Å3": {"In": 18.1, "P": 10.3, "S": 28.5}}, "ground_state": {"method": "r²SCAN+rVV10", "program": "our DFT code", "energy_above_hull_meV_per_atom": 37, "magnetic_order": "none"}, "notes_on_the_results": {"notes": ["The remaining notes are on the crystal's structure and ground state.", "Another structure of this formula, a measured one (COD 2106498) in space group I-4, lies 36 meV per atom below the crystal."]}, "run_times": {"this_property": ["Our DFT code, r²SCAN+rVV10 single point with Bader charges (12 atoms, 150 k-points): 29 s on 4 vCPUs (AMD EPYC)."]}}